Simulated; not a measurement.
{"formula": "K2S", "space_group": "Fm-3m", "property": "relaxed structure and ground state", "method": {"name": "BLYP", "program": "dft", "in_general": "The crystal is relaxed with density functional theory in a plane-wave PAW code, using BLYP, a GGA functional, with spin. DFT starts from a learned potential's guess (PET-MAD or PET-OMat) where that lies near the starting structure, and from the starting structure too where the guess goes far. A few collinear magnetic orders are tried wherever a moment survives, and the relaxation keeps the starting symmetry unless such an order lowers it. All this is at 0 K, for perfectly ordered crystals, without zero-point energy, spin–orbit coupling, a Hubbard U or long-range dispersion forces."}, "values": {"volume_Å3_per_atom": 36.11, "density_g_per_cm3": 1.69, "formation_energy_eV_per_atom": -1.204, "band_gap_eV": 2.24, "least_direct_gap_eV": 2.39, "magnetic_order": "none"}, "structure": {"cell": {"a": 7.567}, "sites": [["K", "8c", 0.25, 0.25, 0.25], ["S", "4a", 0, 0, 0]], "relaxed_in": "BLYP", "starting_structure": "a measured one from the Crystallography Open Database", "before_relaxation": {"space_group": "Fm-3m", "cell": {"a": 7.391}, "sites": [["K", "8c", 0.25, 0.25, 0.25], ["S", "4a", 0, 0, 0]]}}, "measured": ["Measured at an unlisted temperature: a = 7.391 Å (Zintl et al., Zeitschrift für Elektrochemie und angewandte physikalische Chemie 40, 588, 1934; COD 1011375). Cells that old were often given in kX units, and so may be 0.2% too short. The relaxed volume is 7.3% larger."], "notes_on_the_results": {"notes": ["Relaxed K₂S: space group Fm-3m, 3 atoms in the primitive cell, 36.11 Å³ per atom, 1.69 g/cm³", "Neighbours: K has 4 S at 3.28 Å [KS₄ tetrahedron]. S has 8 K at 3.28 Å [SK₈ cube]. The shortest K–K distance is 3.78 Å.", "Formation energy: −1.204 eV per atom, from bcc K (space group Im-3m) and orthorhombic S₈ (space group Fddd).", "Magnetism: no moments survive from a start with parallel spins.", "Band gap (BLYP): 2.24 eV, indirect, from X to Γ. The least direct gap is 2.39 eV, at Γ."]}, "run_times": {"this_calculation": ["BLYP single point (3 atoms, 5×5×5 k-mesh, spin-polarised): 1 s on 4 vCPUs (AMD EPYC).", "BLYP relaxation, 3 runs (3 atoms): from 1 s (5×5×5 k-mesh, 2 steps) to 2 s (5×5×5 k-mesh, 5 steps) on 4 vCPUs (AMD EPYC), summing to 4 s.", "BLYP single point with band energies, 2 runs (3 atoms, 5×5×5 k-mesh): 1 s (bands at 30 k-points) and 1 s (bands at 5 k-points) on 4 vCPUs (AMD EPYC).", "Together these used 28 vCPU-seconds."]}}